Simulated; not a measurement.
{"formula": "Sb2TeSe2", "space_group": "R-3m", "property": "lattice thermal conductivity", "of": {"temperature_K": 300}, "method": {"name": "harmonic phonons by finite displacements in r²SCAN+rVV10", "program": "Our DFT code for the forces and phonopy 4.13 for the interpolation, with our own scripts for the force constants and sums", "known_error": "In our tests of r²SCAN, 11 of 136 crystals with a measured structure had an imaginary mode, and in 7 crystals whose lowest mode was at 20i to 73i cm⁻¹, VASP's lay within 9 cm⁻¹ of it."}, "notes": ["Wavevectors q are in the reciprocal axes of the conventional cell.", "The values leave out spin–orbit coupling.", "The remaining notes are on the crystal's structure and ground state.", "Without spin–orbit coupling, a narrow gap in r²SCAN+rVV10 of a compound of Sb, Te, Hg or Tl can be too wide as well as too narrow.", "With spin–orbit coupling a gap in r²SCAN+rVV10 is usually too narrow, so it needn't be nearer the real one than the gap without."], "caution": "Some of these results are doubtful; see the notes after them.", "structure": {"cell": {"a": 4.117, "c": 29.584}, "sites": [["Sb", "6c", 0, 0, 0.403], ["Te", "3a", 0, 0, 0], ["Se", "6c", 0, 0, 0.2131]], "relaxed_in": "r²SCAN+rVV10", "starting_structure": "a calculated one from the Materials Project"}, "values": {"conductivity_W_per_m_K": null}, "ground_state": {"method": "r²SCAN+rVV10", "program": "our DFT code", "energy_above_hull_meV_per_atom": 47, "magnetic_order": "none"}, "notes_on_the_results": {"notes": ["No conductivity was calculated, since the Boltzmann equation needs every phonon to be real.", "There are imaginary modes at 1 of the 4 wavevectors that were calculated. The lowest calculated mode is 13i cm⁻¹ at q = (0, 1/2, 1). It has 95% of its kinetic energy on Sb, and moves the atoms mostly along c. Sb moves furthest. So the crystal would probably distort at 0 K, unless zero-point motion prevents it. Heat can make such a structure stable, which harmonic phonons can't show.", "The remaining notes are on the crystal's structure and ground state.", "Another structure of this formula, one from the Materials Project in space group R3m, lies 38 meV per atom below the crystal."]}, "run_times": {"this_property": ["Our DFT code, r²SCAN+rVV10 single point (5 atoms, 400 k-points): 16 s on 4 vCPUs (AMD EPYC).", "Our DFT code, r²SCAN+rVV10 single point, 21 runs: from 12 s (5 atoms, 400 k-points) to 44 s (10 atoms, 200 k-points) on 16 vCPUs, summing to 7.4 min.", "Our DFT code, r²SCAN DFPT permittivity and Born charges with their ground state (5 atoms, 338 k-points, 3,136-point k-mesh for the density and further k-points of its own for the field's response): 43 s on 16 vCPUs (AMD EPYC).", "phonopy, phonon spectrum and thermal properties from given force constants (5 atoms): 2 s on 4 vCPUs (AMD EPYC).", "phonopy, phonon density of states from given force constants (5 atoms): 2 s on 4 vCPUs (AMD EPYC).", "Together these used 2.2 vCPU-hours."]}}